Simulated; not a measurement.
{"formula": "Sc2Au4Zn3", "space_group": "C2/m", "property": "Mössbauer parameters", "of": {"nucleus": "197Au"}, "method": {"name": "r²SCAN", "program": "dft", "known_error": "Those of linear gold(I) were 11 to 38% too small, and those of square-planar gold(III) up to 1.9 mm/s off, most of all where the measured one is near zero."}, "notes": ["Spin–orbit coupling is left out, which can move the gradients at and beside Au. In our tests it moved some heavy elements' by next to nothing, and Bi's in Bi₂Se₃ by over half.", "The line was fitted to shifts from −1.47 to +2.45 mm/s, so one outside that range may be further off."], "values": {"sites": {"Au1": {"isomer_shift_mm_per_s": null, "quadrupole_splitting_mm_per_s": -1.09, "Vzz_1e21_V_per_m2": -10.2, "asymmetry": 0.29, "Vzz_axis": "at 21° to its shortest bond (to Zn)"}, "Au2": {"isomer_shift_mm_per_s": null, "quadrupole_splitting_mm_per_s": 0.16, "Vzz_1e21_V_per_m2": 1.47, "asymmetry": 0.34, "Vzz_axis": "at 38° to its shortest bond (to Zn)"}}}, "structure": {"cell": {"a": 8.066, "b": 4.6, "c": 8.549, "beta": 97.67}, "sites": [["Sc", "4i", 0.3707, 0, 0.232], ["Au", "4i", 0.0526, 0, 0.3362], ["Au", "4i", 0.3124, 0, 0.903], ["Zn", "2a", 0, 0, 0], ["Zn", "4i", 0.2696, 0, 0.5875]], "relaxed_in": "r²SCAN", "starting_structure": "a calculated one from the Alexandria database"}, "ground_state": {"method": "r²SCAN", "program": "dft", "energy_above_hull_meV_per_atom": 53, "magnetic_order": "none"}, "notes_on_the_results": {"notes": ["The parameters are for atoms at rest. Velocities are for the γ ray of 77.3 keV. The splitting has the sign of eQVzz, for the ground level's tabulated quadrupole moment Q of +547 mb (Stone, IAEA, INDC(NDS)-0833, 2021). A site's number counts its element's sites in the structure's order.", "At Au1 the isomer shift comes out as +4.81 mm/s.", "At Au2 the isomer shift comes out as +3.97 mm/s.", "By Löwdin's projections in the DFT code, Au1's d orbitals hold 9.69 electrons, and dxy + dx²−y² − (dxz + dyz)/2 − dz² is +0.02, with z along the axis of Vzz; Au2's d orbitals hold 9.68 electrons, and dxy + dx²−y² − (dxz + dyz)/2 − dz² is +0.01, with z along the axis of Vzz. These counts move charge from anions to cations, so they compare only between sites with like neighbours, and to about 0.03 electron. A positive imbalance makes Vzz more positive, but uneven p orbitals, which aren't counted, often outweigh it.", "The isomer shift is against a source in Pt, from the density at the nucleus by a straight line that is fitted to the measured shifts of 12 sites. It misses those by nearly a fifth of their range, so the shift isn't given as a value."]}, "run_times": {"this_property": ["r²SCAN single point with electric field gradients (9 atoms, 2,592 k-points): 39 s on 16 vCPUs (Intel Xeon).", "r²SCAN single point with electric field gradients on a coarser k-mesh as a check (9 atoms, 1,200 k-points): 1.9 min on 4 vCPUs (Intel Xeon).", "r²SCAN single point (9 atoms, 576 k-points): 16 s on 16 vCPUs (AMD EPYC).", "Together these used 22 vCPU-minutes."]}}